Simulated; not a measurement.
{"material": "amorphous Hf₅₈Mg₄₂ oxide", "family": "amorphous high-κ oxides", "design": {"base": "Hf", "second": "Mg", "second_percent": 42, "third": null, "third_percent": 0, "fourth": null, "fourth_percent": 0, "nitrogen": 0}, "nominal_atomic_percent": {"Hf": 22.48, "Mg": 16.28, "O": 61.24}, "method": "One cell of this glass, which learned potentials quenched from the melt and DFT then relaxed. One cell's values scatter about the glass's. Springs kept the hot anions from pairing. So fast a quench leaves more disorder than a real glass has, and the composition may really crystallise or unmix. VASP then calculated the cells in r²SCAN+rVV10 at one k-point, without spin. A cell counts as relaxed if no force is over 0.15 eV/Å. A learned potential proposes how the ions follow a strain or a field, and directions in which it slides are pinned. That can leave one cell's modulus a fifth too high. The moduli are Voigt's averages, an upper bound. Neighbours are counted within 1.32 times the cation's usual distance to its three nearest anions, and their means are over the cations. The mean bond length averages each kind of bond's median. The formation energy is from the elements' crystals and molecules, whose runs had their own cutoff and k-meshes, with no correction. The electrons' responses are plain r²SCAN's. The spectrum is of independent electrons on a finer mesh, with the empty bands raised by HSE06's shift. Tauc's line is fitted where α is 30,000 to 200,000 per cm, and no gap is given where it ends well below the cells' lowest transitions. The index is at 633 nm, from ε∞ in a finite field, with that spectrum's dispersion.", "check_against_measurements": {"summary": "Against measurements on dense films and bulk glasses of oxides and oxynitrides, this method's mean error, and its root-mean-square error in a change, were: density 1% low and 5% (45 cases); Young's modulus 18% low and 21% (29 cases); index 1% high and 3% (34 cases); dielectric constant κ 3% low and 37% (76 cases); Tauc gap 13% low and 23% (31 cases, and 1 with no value). Over amorphous materials of all sorts, they were 1% high and 2% for 50 bond lengths, and 1% high and 13% for 53 coordination numbers. No formation energy or thermal conductivity was compared.", "properties": {"density": {"bar": "met", "least_change_taken_as_resolved": "12%"}, "Young's modulus": {"bar": "missed, with an error in a change of 21% (23% among films), against a bar of 11% and 64% for predicting no change", "least_change_taken_as_resolved": "26%"}, "refractive index": {"bar": "missed, with an error in a change of 4.1% among films, against a bar of 3.5% and 19% for predicting no change", "least_change_taken_as_resolved": "7%"}, "dielectric constant κ": {"bar": "missed, with an error in a change of 37% (45% among films), against a bar of 15% and 90% for predicting no change", "least_change_taken_as_resolved": "57%"}, "Tauc gap": {"bar": "missed, with an error in a change of 23%, against a bar of 9% and 39% for predicting no change", "least_change_taken_as_resolved": "26%"}, "mean bond length": {"bar": "missed, with an error in a change of 2.7% among films, against a bar of 2% and 22% for predicting no change", "least_change_taken_as_resolved": "4%"}, "mean coordination number": {"bar": "missed, with an error in a change of 13% (15% among films), against a bar of 10% and 69% for predicting no change", "least_change_taken_as_resolved": "17%"}}}, "atoms_in_the_cell": {"Hf": 23, "Mg": 16, "O": 62}, "density_g_per_cm3": 7.704, "youngs_modulus_gpa": 155.177, "mean_coordination": 5.846, "mean_bond_length_angstrom": 2.083, "formation_energy_ev_per_atom": -3.479, "bulk_modulus_gpa": 132.633, "shear_modulus_gpa": 59.455, "failures": [], "structure_from_the_learned_potential": {"cubic_cell_side_angstrom": 10.6, "positions_angstrom": {"Hf": [[10.191, 2.663, 6.957], [3.072, 1.867, 8.437], [1.477, 2.725, 0.51], [6.672, 6.68, 5.394], [1.125, 5.301, 5.285], [7.677, 9.432, 10.497], [1.917, 10.413, 6.275], [2.505, 7.574, 7.429], [4.216, 4.343, 5.738], [5.652, 1.431, 0.526], [8.834, 7.137, 2.941], [1.969, 7.828, 0.656], [1.193, 2.181, 3.672], [6.362, 3.937, 8.162], [7.821, 0.489, 7.957], [6.304, 4.198, 2.849], [9.024, 9.924, 4.782], [8.617, 1.556, 2.25], [10.532, 5.005, 1.714], [4.563, 4.726, 0.081], [6.937, 1.612, 5.201], [5.276, 7.702, 1.137], [9.286, 5.83, 7.657]], "Mg": [[7.861, 6.233, 10.57], [4.139, 1.658, 3.982], [10.375, 0.353, 9.813], [3.189, 5.035, 2.889], [3.137, 10.465, 1.45], [4.377, 9.751, 9.185], [5.796, 10.082, 3.125], [5.954, 7.381, 8.252], [0.257, 9.992, 1.93], [9.122, 3.321, 10.096], [1.228, 8.321, 4.079], [0.002, 8.355, 9.022], [8.913, 4.315, 4.629], [3.932, 7.506, 4.395], [1.54, 5.018, 9.047], [5.376, 9.784, 6.497]], "O": [[0.755, 9.319, 0.015], [6.557, 7.719, 10.066], [0.402, 6.846, 1.468], [9.171, 0.043, 0.974], [7.514, 5.589, 3.86], [4.146, 8.1, 8.191], [5.318, 0.41, 4.909], [9.972, 2.711, 1.27], [6.103, 9.918, 1.034], [10.031, 8.736, 3.271], [5.281, 7.924, 5.828], [7.991, 7.987, 1.401], [4.838, 5.607, 4.118], [2.678, 8.616, 5.547], [9.42, 6.846, 9.328], [1.562, 3.86, 2.324], [1.377, 9.197, 7.843], [9.088, 9.74, 8.91], [8.995, 1.28, 6.01], [1.735, 6.935, 9.26], [5.47, 3.04, 4.511], [7.244, 0.914, 9.972], [9.388, 1.907, 8.687], [7.638, 6.877, 7.138], [8.628, 5.283, 1.542], [7.396, 10.168, 6.144], [8.659, 4.14, 6.57], [5.557, 3.108, 9.885], [6.973, 2.634, 1.569], [0.323, 4.342, 10.398], [7.989, 8.062, 4.543], [8.001, 4.608, 9.157], [3.507, 6.325, 1.078], [2.692, 3.676, 4.565], [1.439, 1.695, 7.063], [4.174, 3.195, 7.399], [6.284, 9.756, 8.436], [10.185, 5.599, 3.763], [2.029, 9.022, 2.357], [10.172, 0.929, 3.486], [3.77, 8.843, 0.302], [0.128, 3.393, 4.984], [7.598, 0.285, 3.543], [3.688, 0.211, 7.461], [5.984, 5.006, 6.465], [2.847, 3.734, 9.908], [4.603, 0.89, 2.263], [4.475, 3.748, 1.922], [0.137, 6.669, 6.395], [6.054, 5.693, 1.231], [0.44, 4.411, 7.595], [7.926, 2.901, 3.822], [5.301, 5.53, 9.004], [3.952, 0.91, 10.086], [6.693, 2.087, 7.209], [0.229, 9.724, 5.502], [5.106, 8.263, 2.994], [2.809, 5.68, 6.543], [2.15, 6.451, 3.976], [1.348, 1.492, 9.624], [1.688, 1.216, 1.837], [2.402, 0.922, 4.541]]}}, "structure_relaxed_by_dft": {"cubic_cell_side_angstrom": 10.574, "positions_angstrom": {"Hf": [[10.159, 2.652, 6.947], [3.06, 1.872, 8.407], [1.489, 2.72, 0.506], [6.655, 6.68, 5.362], [1.122, 5.273, 5.282], [7.657, 9.4, 10.456], [1.923, 10.39, 6.258], [2.469, 7.552, 7.407], [4.215, 4.342, 5.715], [5.636, 1.425, 0.526], [8.828, 7.121, 2.924], [1.961, 7.798, 0.667], [1.188, 2.179, 3.654], [6.355, 3.926, 8.121], [7.802, 0.482, 7.936], [6.313, 4.189, 2.817], [9.001, 9.903, 4.773], [8.604, 1.539, 2.248], [10.503, 4.979, 1.722], [4.558, 4.713, 0.064], [6.916, 1.612, 5.186], [5.279, 7.687, 1.135], [9.26, 5.823, 7.658]], "Mg": [[7.827, 6.208, 10.55], [4.127, 1.661, 3.968], [10.356, 0.347, 9.793], [3.194, 5.029, 2.876], [3.126, 10.433, 1.442], [4.352, 9.726, 9.16], [5.781, 10.057, 3.123], [5.922, 7.37, 8.207], [0.276, 9.981, 1.934], [9.084, 3.314, 10.098], [1.221, 8.304, 4.083], [0.01, 8.337, 9.005], [8.882, 4.302, 4.63], [3.92, 7.489, 4.388], [1.533, 5.007, 9.022], [5.358, 9.762, 6.48]], "O": [[0.769, 9.306, 0.021], [6.527, 7.696, 10.025], [0.361, 6.839, 1.478], [9.148, 0.033, 0.97], [7.499, 5.573, 3.848], [4.106, 8.074, 8.19], [5.294, 0.412, 4.897], [9.974, 2.707, 1.293], [6.089, 9.895, 1.029], [10.004, 8.727, 3.253], [5.253, 7.896, 5.844], [7.927, 7.949, 1.4], [4.825, 5.602, 4.097], [2.676, 8.597, 5.541], [9.379, 6.845, 9.324], [1.575, 3.853, 2.312], [1.373, 9.201, 7.833], [9.075, 9.713, 8.882], [8.969, 1.273, 5.997], [1.703, 6.923, 9.253], [5.463, 3.038, 4.486], [7.22, 0.897, 9.939], [9.358, 1.912, 8.679], [7.63, 6.865, 7.106], [8.59, 5.236, 1.547], [7.365, 10.147, 6.12], [8.622, 4.127, 6.569], [5.558, 3.097, 9.85], [6.98, 2.628, 1.54], [0.324, 4.331, 10.374], [7.978, 8.044, 4.53], [7.994, 4.606, 9.134], [3.488, 6.295, 1.074], [2.678, 3.662, 4.557], [1.436, 1.701, 7.038], [4.181, 3.193, 7.376], [6.263, 9.723, 8.413], [10.157, 5.581, 3.77], [2.033, 8.989, 2.371], [10.143, 0.918, 3.491], [3.762, 8.821, 0.31], [0.116, 3.374, 4.972], [7.574, 0.283, 3.532], [3.688, 0.217, 7.44], [5.985, 4.997, 6.43], [2.849, 3.722, 9.861], [4.589, 0.886, 2.255], [4.476, 3.722, 1.902], [0.176, 6.674, 6.412], [6.046, 5.675, 1.214], [0.44, 4.403, 7.563], [7.914, 2.893, 3.804], [5.296, 5.518, 8.965], [3.93, 0.918, 10.067], [6.677, 2.081, 7.189], [0.233, 9.7, 5.489], [5.118, 8.232, 3.002], [2.815, 5.669, 6.524], [2.14, 6.433, 3.974], [1.34, 1.492, 9.591], [1.668, 1.193, 1.827], [2.391, 0.918, 4.523]]}}, "run_times": ["melt and quench on the learned potential PET-MAD-S 1.6 (with VASP's single points, to correct its pressure), 6 runs (98 to 101 atoms): 3,012 to 11,733 s each on 4 vCPUs (AMD EPYC, Intel Xeon).", "r²SCAN+rVV10 relaxation in VASP, 6 runs (98 to 101 atoms): 212 to 571 s each on 16 vCPUs (AMD EPYC, Intel Xeon).", "r²SCAN response to a field in VASP, 4 runs (98 atoms): 671 to 1,345 s each on 16 vCPUs (AMD EPYC, Intel Xeon).", "r²SCAN+rVV10 force constants in VASP, 4 runs (98 atoms): 523 to 950 s each on 16 vCPUs (AMD EPYC, Intel Xeon).", "r²SCAN+rVV10 elastic constants in VASP, 6 runs (98 to 101 atoms): 807 to 1,344 s each on 16 vCPUs (AMD EPYC, Intel Xeon).", "HSE06 levels in VASP, 4 runs (98 atoms): 149 to 207 s each on 16 vCPUs (AMD EPYC, Intel Xeon).", "r²SCAN optical spectrum in VASP, 4 runs (98 atoms): 466 to 904 s each on 16 vCPUs (AMD EPYC, Intel Xeon)."]}